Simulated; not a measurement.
{"formula": "Bi2MoO6", "space_group": "Cmce", "property": "barrier to an ion's migration", "of": {"ion": "Bi", "charge": 3, "mechanism": "interstitial", "path": "the easiest"}, "method": {"name": "a search for hops in the learned potential PET-MAD, which gave no path to be calculated in r²SCAN", "program": "UPET 0.3.1 and ASE 3.30", "known_error": "For insulators' own interstitials we have compared only four barriers with measurements, and plain r²SCAN was 0.2 to 0.4 eV too low for F in three fluorites, and 0.06 for Ag in AgBr."}, "notes": ["Within one search, any second potential only recalculates the energies, with no atom moved, and its figures aren't given here.", "The values leave out spin–orbit coupling.", "The remaining notes are on the crystal's structure and ground state.", "A real form can lie above another if it is made at high pressure or temperature. DFT can also misrank two forms, as r²SCAN puts rutile above anatase, and hcp Co above bcc.", "The ground state's two gaps alone don't show whether spin–orbit coupling has inverted the bands."], "caution": "The crystal's structure or ground state is in some doubt; see the notes after the results.", "values": {"barrier_eV": null}, "structure": {"cell": {"a": 5.374, "b": 16.633, "c": 5.387}, "sites": [["Bi", "8f", 0, 0.1726, 0.4769], ["Mo", "4a", 0, 0, 0], ["O", "8e", 0.25, 0.2499, 0.25], ["O", "8e", 0.25, 0.4813, 0.25], ["O", "8f", 0, 0.1099, 0.0767]], "relaxed_in": "r²SCAN", "starting_structure": "a calculated one from the Materials Project"}, "ground_state": {"method": "r²SCAN", "program": "dft", "energy_above_hull_meV_per_atom": 59, "magnetic_order": "none"}, "notes_on_the_results": {"notes": ["No barrier is given, since the perfect crystal is unstable in the learned potential PET-MAD: relaxed from small random shifts, its atoms end up to 0.5 Å from their sites, and its energy falls by 44 meV per atom, which is too far for the search to follow hops between those sites. That rests on structures that the potential relaxed and DFT didn't.", "The remaining notes are on the crystal's structure and ground state.", "The crystal lies 59 meV per atom above another structure of this formula, a measured one (COD 9011351) in space group Pca2_1.", "In r²SCAN, a gap as narrow as this crystal's is often half the real one, or less."]}, "run_times": {"this_property": ["The learned potential PET-MAD, relaxations and nudged elastic bands for an interstitial's hops, unfinished (73 atoms): 38 s on 16 vCPUs (Intel Xeon)."]}}